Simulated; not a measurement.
{"material": "amorphous SiO₂/largely crystalline HfO₂ with an oxide layer of 50% Na and 50% Nb", "family": "dipole layers between amorphous silica and largely crystalline hafnia", "design": {"dopant": "Na", "codopant": "Nb", "share": 50}, "added_cations_1e14_per_cm2": {"Na": 3.63, "Nb": 3.63}, "method": "Learned potentials made this structure. NEP89 quenched the two films, and PET-MAD relaxed them, and then, with every mass set to 25 u, melted the middle of the stack at 5000 K, held it at 3200 K for 4.5 ps, cooled it to 1400 K in 9 ps and then to 100 K, and relaxed it. r²SCAN at 500 eV (PAW, Γ point, dipole correction) then relaxed it for up to 12 steps, towards 0.12 eV/Å. Atoms tagged 0 stayed where the potentials put them, and those tagged 2 moved as one body. The undoped stacks' and crystalline oxides' values were calculated beforehand in the DFT code, with the same PAW files. A threshold shift is the vacuum step of a blank, which is the same stack with a layer of HfO₂, less this stack's.", "check_against_measurements": "This method missed its check: for six elements, differences between mean shifts were 0.32 V off, where 0.25 was allowed and predicting no change gives 0.44. That supports a large change's direction, and not its size. The other quantities are unchecked. No measured shift was compared for Na. No measured shift was compared for Nb.", "limits": "There is no silicon channel, gate metal or fixed charge, and the layer was put at the interface by hand. The potentials have no explicit long-range electrostatics. PET-MAD's energies favour large dipoles more than r²SCAN's do, so it probably exaggerates differences between layers. The slab's free faces can set its gap. The melt's height is fixed by an assumed volume for each oxide, which the added thickness mostly repeats.", "note": "This is one small glass. Its step scatters from glass to glass by 0.6 to 1.2 V, depending on the layer, so only the mean of many is a prediction. A state's shares are as the DFT code divides it among the atoms, and another division would give other shares.", "zero_of_the_shifts": "The blank only adds HfO₂ to HfO₂, which should shift nothing, yet its vacuum step lies 0.26 ± 0.05 V from that of the stack with no layer, for an unknown cause. So the zero of these shifts is unsure by about that much, and those from the blank were mostly more negative than the measured ones.", "threshold_shift_of_all_cells_V": {"mean": -1.181, "standard_error": 0.086, "cells": 126, "mean_from_the_stack_with_no_layer": -0.92}, "r2SCAN": {"vacuum_step_hafnia_less_silica_eV": 0.003, "slab_gap_eV": 3.275, "highest_filled_state_shares": {"Si": 0.0, "O": 0.94, "Hf": 0.04, "Na": 0.0, "Nb": 0.01}, "lowest_empty_state_shares": {"Si": 0.0, "O": 0.3, "Hf": 0.07, "Na": 0.0, "Nb": 0.63}, "threshold_shift_V": -2.025, "largest_force_left_eV_per_angstrom": 0.091, "dopants": {"Na": {"effective_coordination_number": 3.79, "oxygen_bond_angstrom": 2.371, "share_of_its_oxygens_on_Si": 0.87, "share_of_its_oxygens_on_Hf": 0.27}, "Nb": {"effective_coordination_number": 5.34, "oxygen_bond_angstrom": 1.969, "share_of_its_oxygens_on_Si": 0.18, "share_of_its_oxygens_on_Hf": 0.77}}, "Si_O_Si_bridges": 43, "oxygens_on_one_Si": 10, "O_O_bonds": 0}, "structure_from_the_learned_potentials": {"cell_angstrom": [10.5, 10.5, 29.0], "elements": "Si O Si O Si O Si Si O O O Si O Si O O O Si O O O O Si O Si O O O O Si O O O O O O Si Si Si Si Si O O O O O Si O O O O O O O O O Si O O O Si Si O O O Si O Si O O Si Si O O Hf Hf O O Hf O Hf O O O O Hf Hf O Hf O Hf O O Hf O O O O O Hf O Hf O O O O Hf O O O O Hf O O Hf O O Hf Hf O O Hf O Hf Hf O Hf O O O Hf O O O Hf O O O O O O Hf Hf O O O O O Na Na O Na O O Nb Nb Nb O O O O Nb Na O", "tags": "01010000111111011111110110011001001011101000011110000010000101001101001012122112212112211222111221112121111122121111221112221212122122122212122211111111111111111111", "positions_angstrom": [[3.743, 9.258, 7.402], [6.434, 2.612, 10.961], [0.996, 9.025, 6.56], [2.617, 2.433, 13.369], [5.669, 6.847, 7.568], [3.729, 0.395, 7.615], [1.188, 6.043, 6.241], [9.689, 3.949, 6.009], [5.616, 6.756, 12.966], [0.007, 0.998, 12.312], [8.675, 4.212, 12.032], [8.725, 1.29, 9.403], [1.407, 7.634, 10.443], [0.696, 7.599, 11.922], [6.398, 7.084, 8.993], [4.216, 4.506, 13.024], [0.976, 10.338, 14.406], [7.69, 3.581, 10.869], [0.16, 4.6, 10.139], [8.999, 0.027, 10.383], [9.369, 8.666, 15.994], [0.276, 2.353, 14.581], [3.985, 4.706, 6.362], [2.047, 4.264, 15.177], [10.328, 0.911, 13.988], [5.349, 4.508, 5.436], [6.988, 3.467, 7.27], [8.845, 2.693, 10.133], [3.893, 6.212, 14.979], [10.188, 5.199, 8.675], [9.614, 4.097, 7.637], [5.068, 0.423, 10.424], [8.946, 6.193, 8.959], [3.477, 3.138, 6.6], [10.256, 6.322, 12.047], [4.702, 2.614, 8.682], [4.129, 2.884, 12.848], [5.006, 5.579, 13.931], [5.046, 1.987, 10.249], [4.295, 1.884, 7.298], [10.195, 4.755, 11.74], [2.595, 9.152, 6.252], [4.532, 5.652, 7.612], [8.241, 4.316, 5.304], [0.747, 9.041, 8.171], [3.897, 2.687, 11.201], [10.364, 10.275, 11.265], [7.59, 7.273, 11.267], [0.79, 4.026, 12.659], [8.18, 1.117, 6.266], [0.695, 7.567, 5.894], [9.844, 1.242, 8.275], [0.072, 10.287, 6.072], [0.232, 5.026, 5.423], [10.176, 8.869, 12.003], [2.716, 5.594, 5.837], [6.854, 4.629, 6.118], [5.634, 1.477, 6.485], [7.288, 1.22, 8.676], [5.25, 2.036, 13.518], [9.772, 1.103, 6.624], [7.111, 7.442, 12.913], [5.046, 8.304, 7.065], [3.22, 8.6, 8.795], [7.092, 4.871, 10.118], [7.576, 6.379, 9.883], [6.85, 6.189, 6.628], [1.724, 8.873, 9.453], [0.929, 5.877, 7.852], [10.278, 2.436, 5.825], [1.442, 3.339, 14.02], [7.044, 1.832, 7.18], [9.219, 2.708, 17.924], [3.027, 3.02, 21.683], [2.618, 3.354, 19.517], [1.778, 6.512, 23.27], [5.882, 4.766, 23.694], [1.404, 5.724, 17.255], [0.14, 8.422, 17.533], [0.632, 4.762, 23.696], [1.779, 3.014, 23.27], [1.168, 3.148, 18.038], [8.277, 3.013, 21.684], [6.673, 9.399, 18.649], [9.685, 6.714, 18.097], [9.69, 8.262, 22.166], [7.029, 3.014, 23.27], [9.511, 1.316, 20.089], [0.312, 1.371, 18.496], [0.634, 8.262, 23.69], [4.441, 8.266, 22.165], [5.556, 10.016, 21.88], [9.291, 4.928, 15.851], [10.078, 4.647, 17.615], [1.689, 8.167, 16.237], [0.634, 1.264, 23.693], [8.276, 6.517, 21.683], [8.047, 6.804, 14.046], [7.05, 1.16, 19.659], [5.384, 7.912, 17.814], [3.075, 4.767, 23.642], [8.232, 6.323, 19.57], [0.304, 6.51, 21.88], [4.263, 1.038, 19.723], [1.789, 1.378, 19.885], [1.424, 8.34, 19.327], [8.314, 10.023, 19.622], [9.436, 4.653, 19.924], [0.307, 3.014, 21.879], [3.025, 10.013, 21.682], [6.685, 0.363, 16.353], [9.691, 4.762, 22.167], [7.784, 5.05, 17.87], [6.284, 6.817, 19.176], [7.743, 9.474, 15.275], [5.542, 5.743, 16.988], [8.326, 1.268, 23.641], [1.778, 10.012, 23.267], [7.523, 5.901, 15.831], [6.866, 4.59, 20.118], [8.846, 0.534, 14.418], [9.692, 1.265, 22.166], [5.883, 1.264, 23.695], [7.027, 6.515, 23.269], [8.009, 2.986, 19.525], [3.076, 8.264, 23.64], [2.554, 6.767, 19.629], [3.075, 1.266, 23.635], [4.25, 9.795, 17.868], [8.323, 4.765, 23.638], [4.441, 4.765, 22.166], [1.666, 4.981, 19.897], [8.326, 8.265, 23.642], [8.275, 10.016, 21.684], [5.781, 0.708, 18.138], [5.555, 3.015, 21.881], [3.026, 6.515, 21.683], [5.884, 8.267, 23.692], [9.647, 10.139, 18.132], [0.302, 10.013, 21.88], [9.062, 8.207, 20.081], [4.443, 1.264, 22.164], [7.029, 10.014, 23.271], [5.555, 6.516, 21.878], [1.261, 10.207, 10.367], [4.261, 4.736, 19.989], [1.795, 7.724, 13.078], [6.156, 2.909, 18.166], [5.121, 10.413, 12.931], [6.575, 9.377, 10.258], [3.574, 6.833, 17.887], [1.704, 2.312, 11.057], [6.254, 4.843, 14.694], [3.96, 8.378, 20.007], [2.93, 10.108, 19.351], [5.673, 4.715, 18.58], [3.04, 5.33, 16.517], [3.701, 3.976, 17.696], [1.696, 10.407, 17.905], [7.01, 9.022, 13.321], [3.802, 9.428, 14.548], [2.15, 8.872, 14.604], [6.922, 2.369, 14.935], [6.705, 7.882, 16.257]]}, "structure_after_r2SCAN": {"cell_angstrom": [10.5, 10.5, 29.0], "elements": "Si O Si O Si O Si Si O O O Si O Si O O O Si O O O O Si O Si O O O O Si O O O O O O Si Si Si Si Si O O O O O Si O O O O O O O O O Si O O O Si Si O O O Si O Si O O Si Si O O Hf Hf O O Hf O Hf O O O O Hf Hf O Hf O Hf O O Hf O O O O O Hf O Hf O O O O Hf O O O O Hf O O Hf O O Hf Hf O O Hf O Hf Hf O Hf O O O Hf O O O Hf O O O O O O Hf Hf O O O O O Na Na O Na O O Nb Nb Nb O O O O Nb Na O", "tags": "01010000111111011111110110011001001011101000011110000010000101001101001012122112212112211222111221112121111122121111221112221212122122122212122211111111111111111111", "positions_angstrom": [[3.743, 9.258, 7.402], [6.372, 2.612, 10.954], [0.996, 9.025, 6.56], [2.599, 2.39, 13.36], [5.669, 6.847, 7.568], [3.729, 0.395, 7.615], [1.188, 6.043, 6.241], [9.689, 3.949, 6.009], [5.659, 6.626, 12.688], [0.023, 0.928, 12.257], [8.614, 4.23, 11.999], [8.722, 1.26, 9.402], [1.335, 7.538, 10.334], [0.704, 7.531, 11.847], [6.398, 7.084, 8.993], [4.318, 4.338, 12.757], [1.016, 10.239, 14.336], [7.646, 3.557, 10.853], [0.126, 4.567, 10.118], [9.014, -0.032, 10.338], [9.408, 8.422, 15.659], [0.269, 2.23, 14.547], [3.985, 4.706, 6.362], [1.89, 4.303, 15.055], [10.351, 0.792, 13.927], [5.349, 4.508, 5.436], [6.988, 3.467, 7.27], [8.821, 2.633, 10.186], [3.925, 6.04, 14.648], [10.188, 5.199, 8.675], [9.614, 4.097, 7.637], [5.168, 0.329, 10.294], [8.946, 6.193, 8.959], [3.477, 3.138, 6.6], [10.313, 6.241, 12.083], [4.702, 2.614, 8.682], [4.109, 2.723, 12.779], [5.078, 5.436, 13.655], [5.052, 1.892, 10.209], [4.295, 1.884, 7.298], [10.159, 4.699, 11.721], [2.595, 9.152, 6.252], [4.532, 5.652, 7.612], [8.241, 4.316, 5.304], [0.747, 9.041, 8.171], [3.824, 2.419, 11.159], [10.37, 10.198, 11.233], [7.691, 7.247, 11.156], [0.723, 3.859, 12.565], [8.18, 1.117, 6.266], [0.695, 7.567, 5.894], [9.844, 1.242, 8.275], [0.072, 10.287, 6.072], [0.232, 5.026, 5.423], [10.159, 8.784, 11.943], [2.716, 5.594, 5.837], [6.854, 4.629, 6.118], [5.634, 1.477, 6.485], [7.288, 1.22, 8.676], [5.203, 1.862, 13.483], [9.772, 1.103, 6.624], [7.102, 7.391, 12.719], [5.046, 8.304, 7.065], [3.22, 8.6, 8.795], [7.087, 4.823, 10.032], [7.57, 6.335, 9.824], [6.85, 6.189, 6.628], [1.723, 8.82, 9.438], [0.929, 5.877, 7.852], [10.278, 2.436, 5.825], [1.382, 3.266, 13.964], [7.044, 1.832, 7.18], [9.233, 2.519, 17.5], [3.029, 2.779, 21.258], [2.625, 3.045, 19.14], [1.78, 6.271, 22.844], [5.883, 4.525, 23.268], [1.571, 5.51, 17.331], [0.09, 8.229, 17.25], [0.633, 4.522, 23.27], [1.78, 2.773, 22.844], [1.203, 2.87, 17.657], [8.278, 2.772, 21.258], [6.538, 9.229, 18.422], [9.674, 6.457, 17.687], [9.692, 8.021, 21.74], [7.03, 2.774, 22.844], [9.507, 1.089, 19.658], [0.275, 1.115, 18.056], [0.636, 8.022, 23.264], [4.442, 8.025, 21.74], [5.557, 9.775, 21.454], [9.388, 4.787, 15.512], [10.199, 4.423, 17.272], [1.619, 7.769, 15.956], [0.635, 1.024, 23.267], [8.277, 6.276, 21.257], [8.081, 6.843, 13.844], [7.033, 0.983, 19.31], [5.356, 7.776, 17.547], [3.076, 4.527, 23.216], [8.217, 6.098, 19.158], [0.306, 6.27, 21.454], [4.212, 0.888, 19.369], [1.754, 1.048, 19.45], [1.437, 8.103, 19.052], [8.259, 9.82, 19.228], [9.442, 4.428, 19.464], [0.308, 2.774, 21.454], [3.027, 9.773, 21.256], [6.666, 0.108, 16.101], [9.693, 4.521, 21.741], [7.707, 4.851, 17.458], [6.272, 6.571, 18.786], [7.757, 9.266, 15.038], [5.386, 5.516, 16.625], [8.327, 1.027, 23.216], [1.779, 9.772, 22.841], [7.641, 5.761, 15.546], [6.872, 4.345, 19.712], [8.86, 0.385, 14.285], [9.693, 1.024, 21.74], [5.885, 1.023, 23.269], [7.029, 6.274, 22.843], [8.028, 2.764, 19.112], [3.077, 8.024, 23.214], [2.481, 6.414, 19.217], [3.077, 1.025, 23.209], [4.156, 9.648, 17.52], [8.324, 4.525, 23.212], [4.442, 4.525, 21.741], [1.672, 4.604, 19.702], [8.328, 8.024, 23.216], [8.277, 9.775, 21.258], [5.703, 0.562, 17.853], [5.556, 2.774, 21.455], [3.028, 6.274, 21.257], [5.886, 8.026, 23.267], [9.516, 9.959, 17.686], [0.304, 9.772, 21.454], [9.063, 7.995, 19.604], [4.445, 1.024, 21.738], [7.031, 9.774, 22.845], [5.556, 6.276, 21.453], [1.283, 10.136, 10.367], [4.246, 4.551, 19.556], [1.897, 7.731, 12.883], [6.186, 2.676, 17.721], [5.008, 10.256, 12.895], [6.783, 9.414, 10.502], [3.56, 6.756, 17.512], [1.63, 2.268, 11.016], [6.367, 4.743, 14.382], [3.97, 8.133, 19.581], [2.85, 9.808, 18.969], [5.665, 4.468, 18.184], [3.173, 5.23, 16.28], [3.723, 3.724, 17.309], [1.559, 10.045, 17.492], [6.928, 8.973, 13.064], [3.849, 9.203, 14.558], [2.167, 8.738, 14.507], [6.939, 2.168, 14.867], [6.757, 7.684, 16.057]]}, "run_times": ["melt and quench of 2 cells with the learned potential PET-MAD, 64 runs (164 atoms): 2,143 to 8,063 s each on 4 vCPUs (AMD EPYC, Intel Xeon).", "r²SCAN relaxation, 127 runs (164 atoms): 98 to 1,112 s each on 16 vCPUs (AMD EPYC, Intel Xeon).", "HSE06 single point, 3 runs (164 atoms): 463 to 929 s each on 16 vCPUs (AMD EPYC, Intel Xeon)."]}